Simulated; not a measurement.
{"property": "how strain changes a point defect's energies", "host": "bcc Nb", "formula": "Nb", "defect": "Li on a site of Nb", "symbol": "Li_Nb", "method": "Plane-wave PAW DFT, in a supercell of 128 sites with 6×6×6 k-points, Methfessel–Paxton smearing of 0.2 eV and the defect's own symmetry, at 0 K and without vibrations, dispersion or spin–orbit coupling. It started on that site and was rattled and relaxed, and no other site was searched. PBEsol relaxed the atoms to 0.005 eV/Å without strain, and to 0.01 at each strain of the series. r²SCAN and RPBE each moved the atoms again, without strain. Each method has its own lattice and elastic constants, and its cutoff's middle is 390 eV in PBEsol, 450 eV in r²SCAN and 390 eV in RPBE. Each relaxed cell was searched for lower electronic states of that symmetry. A strained one starts from the unstrained structure and magnetic order, so another form may come lower under strain. Dipoles come from the stress less the perfect supercell's, averaged over the defect's own symmetry.", "known_error": "On about 4×4×4 k-points the main method (PBEsol, or RPBE in Fe, Co and Ni) missed 63 measured volumes of solutes and vacancies in elemental metals by just over 25% of their mean size on average, with every clear sign right, which narrowly fails a mark that was set beforehand. It was worst in iron and for both vacancies that were checked, whose contractions came out about twice the measured ones. No compound was checked. The series' departures from straight lines depend on the k-mesh, and are unsure.", "definitions": "Strain and stress are positive in tension. The conventional cell's a lies along x and its b in the plane of x and y, and tensors are listed as xx, yy, zz, yz, xz and xy. The elastic dipole is minus the formation energy's slope in the strain, with the atoms' chemical potentials fixed. The relaxation volume is that energy's slope in the pressure, where 1 Å³ is 6.24 meV/GPa. It's the crystal's change of volume at a fixed number of sites. An atom's listed neighbours are only its nearest, and may leave out bonds that are over about a tenth longer. Under biaxial strain the crystal is a film on the named plane with a free face, and under uniaxial stress a bar along the named direction with free sides, both by linear elasticity.", "notes": ["PBEsol's C44 for niobium is about half the measured one.", "In PBEsol the program doubted the state or energy of the defect (unfinished search for lower states)."], "host_crystal": {"space_group": "Im-3m", "a_b_c_Å": {"PBEsol": [3.271, 3.271, 3.271], "r²SCAN": [3.303, 3.303, 3.303], "RPBE": [3.329, 3.329, 3.329]}, "volume_per_atom_Å3": {"PBEsol": 17.51, "r²SCAN": 18.02, "RPBE": 18.45}, "bulk_modulus_GPa": {"PBEsol": 182, "r²SCAN": 175, "RPBE": 163}, "elastic_constants_in_PBEsol_GPa": {"C11": 265, "C12": 141, "C44": 15}}, "structure_in_PBEsol": {"point_group_within_0.04_Å": "m-3m", "in_words": "One Li has 8 Nb at 2.84 Å, and lies on a site of Nb, which in the perfect crystal has 8 neighbours at a mean 2.83 Å.", "nearest_atoms_Å": ["Li 0.00 0.00 0.00", "Nb 1.64 1.64 -1.64", "Nb -1.64 -1.64 1.64", "Nb -1.64 -1.64 -1.64", "Nb -1.64 1.64 -1.64", "Nb 1.64 1.64 1.64", "Nb 1.64 -1.64 -1.64", "Nb 1.64 -1.64 1.64", "Nb -1.64 1.64 1.64"]}, "elastic_dipole_eV": {"PBEsol": [-3.3, -3.3, -3.3, 0.0, 0.0, 0.0], "r²SCAN": [-3.0, -3.0, -3.0, 0.0, 0.0, 0.0], "RPBE": [-2.5, -2.5, -2.5, 0.0, 0.0, 0.0]}, "relaxation_volume_Å3": {"PBEsol": -2.9, "r²SCAN": -2.7, "RPBE": -2.5}, "slopes_of_the_formation_energy": {"meV_per_%_of_biaxial_strain": {"(1 1 0)": {"PBEsol": 16, "r²SCAN": 14, "RPBE": 13}}, "meV_per_%_of_strain_under_uniaxial_stress": {"[1 0 0]": {"PBEsol": 10, "r²SCAN": 9, "RPBE": 7}}}, "agreement_of_the_methods": "Each of the defect's volumes and slopes has 3 methods. Of the 3 that aren't close to zero, they agree on every sign, and their range is a median 19% of the largest size.", "series_in_PBEsol": {"hydrostatic_pressure": {"volume_change_%": [-1.5, 0.0, 1.5], "pressure_GPa": [2.82, 0.0, -2.65], "defect": {"change_in_formation_energy_meV": [-55, 0, 44], "mean_distance_from_Li_to_its_8_nearest_Nb_Å": [2.818, 2.843, 2.868]}}, "biaxial_strain_on_(1 1 0)": {"strain_%": [-2.0, -1.0, 0.0, 1.0, 2.0], "stress_GPa": [-2.98, -1.47, 0.0, 1.09, 1.8], "volume_change_per_unit_strain": 0.49, "defect": {"change_in_formation_energy_meV": [-74, -30, 0, 6, 17], "mean_distance_from_Li_to_its_8_nearest_Nb_Å": [2.823, 2.835, 2.843, 2.849, 2.853]}}, "uniaxial_stress_along_[1 0 0]": {"strain_%": [-1.0, 0.0, 1.0], "stress_GPa": [-1.64, 0.0, 1.69], "volume_change_per_unit_strain": 0.3, "defect": {"change_in_formation_energy_meV": [-15, 0, 5], "mean_distance_from_Li_to_its_8_nearest_Nb_Å": [2.838, 2.843, 2.848]}}}, "run_times": ["PBEsol relaxation, in the DFT code (128 atoms): 61 s on 32 vCPUs (AMD EPYC).", "PBEsol relaxation and search for lower states of the perfect supercell, in the DFT code (128 atoms): 96 s on 32 vCPUs (AMD EPYC).", "PBEsol relaxation and search for lower states, in the DFT code, in which at least one calculation stopped for want of memory, 2 runs (128 atoms): 1,451 to 1,802 s each on 32 vCPUs (AMD EPYC, Intel Xeon).", "PBEsol relaxations and searches for lower states under strain of the perfect supercell, in the DFT code, 3 runs (128 atoms): 195 to 1,196 s each on 32 vCPUs (AMD EPYC).", "PBEsol relaxations and searches for lower states under strain, in the DFT code, in which at least one calculation stopped for want of memory, 5 runs (128 atoms): 319 to 2,969 s each on 32 vCPUs (AMD EPYC, Intel Xeon).", "PBEsol relaxations and searches for lower states under strain, in the DFT code (128 atoms): 5,569 s on 32 vCPUs (AMD EPYC).", "r²SCAN relaxation and search for lower states of the perfect supercell, in the DFT code (128 atoms): 121 s on 32 vCPUs (AMD EPYC).", "r²SCAN relaxation and search for lower states, in the DFT code (128 atoms): 586 s on 32 vCPUs (AMD EPYC 9755).", "RPBE relaxation and search for lower states of the perfect supercell, in the DFT code (128 atoms): 129 s on 32 vCPUs (AMD EPYC).", "RPBE relaxation and search for lower states, in the DFT code (128 atoms): 331 s on 32 vCPUs (AMD EPYC 9755)."]}